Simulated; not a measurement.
{"formula": "MgCd4O5", "space_group": "I4/m", "property": "Seebeck coefficient against doping and temperature", "of": {"carriers": "holes"}, "method": {"name": "Boltzmann equation at a constant relaxation time, on HSE06's bands with spin–orbit coupling, as our own script fitted them to its levels and r²SCAN's", "program": "The DFT code and BoltzTraP2 26.3.1", "known_error": "In our tests on 16 doped crystals with gaps under 1 eV in r²SCAN, it missed 66 measured coefficients by 20 μV/K in the median, and nine in ten by under 70."}, "notes": ["BoltzTraP2 interpolated the bands from 484 k-points that symmetry leaves distinct, and misses further points near the edges by about 1 meV.", "Each mass is that of one parabolic band with as many holes and the same conductivity or Seebeck coefficient.", "The values without an axis are for grains of all orientations side by side.", "While one sign of carrier conducts, the coefficient depends on how the relaxation time changes with energy, and not on its length. The second set of values has scattering in proportion to the density of states, which in doped crystals missed measurements by more, nearly always falling short, and sometimes had the wrong sign.", "Doping only moves the Fermi level in the static crystal's bands, which is crude at 10²¹ per cm³. Phonon drag and polarons are left out, and whether the crystal can be so doped or so heated isn't calculated.", "The remaining notes are on the crystal's structure and ground state.", "The gap of an oxide of Zn, Cd, In or tetravalent Sn in r²SCAN is often half the real one."], "caution": "Some of these results are doubtful; see the notes after them.", "values": {"net_doping_per_cm3": [1e+18, 1e+19, 1e+20, 1e+21], "seebeck_coefficient_microvolt_per_K": {"300 K": [721, 523, 327, 150], "600 K": [803, 605, 407, 213], "900 K": [826, 640, 442, 244]}, "seebeck_coefficient_with_scattering_by_density_of_states_microvolt_per_K": {"300 K": [656, 459, 267, 116], "600 K": [777, 579, 383, 202], "900 K": [-4, 617, 435, 243]}, "seebeck_coefficient_by_axis_microvolt_per_K": {"a": {"300 K": [700, 502, 305, 126], "600 K": [779, 581, 384, 191], "900 K": [796, 630, 433, 239]}, "c": {"300 K": [730, 532, 337, 158], "600 K": [811, 613, 415, 219], "900 K": [836, 643, 445, 246]}}, "conductivity_over_relaxation_time_1e18_per_ohm_m_s": {"300 K": [0.021, 0.21, 2.1, 19], "600 K": [0.019, 0.19, 1.9, 18], "900 K": [0.017, 0.17, 1.7, 17]}, "conductivity_over_relaxation_time_by_axis_1e18_per_ohm_m_s": {"a": {"300 K": [0.01, 0.1, 0.97, 7.9], "600 K": [0.0072, 0.072, 0.71, 6.5], "900 K": [0.0063, 0.062, 0.61, 5.8]}, "c": {"300 K": [0.044, 0.44, 4.4, 42], "600 K": [0.041, 0.41, 4.1, 41], "900 K": [0.04, 0.4, 4.0, 39]}}, "undoped_seebeck_coefficient_microvolt_per_K": {"900 K": -509}, "undoped_seebeck_coefficient_with_scattering_by_density_of_states_microvolt_per_K": {"900 K": -679}, "undoped_seebeck_coefficient_by_axis_microvolt_per_K": {"a": {"900 K": -648}, "c": {"900 K": -292}}, "undoped_conductivity_over_relaxation_time_1e18_per_ohm_m_s": {"900 K": 0.0043}, "undoped_conductivity_over_relaxation_time_by_axis_1e18_per_ohm_m_s": {"a": {"900 K": 0.0039}, "c": {"900 K": 0.005}}, "undoped_carriers_of_each_sign_per_cm3": {"900 K": 3e+16}, "fermi_level_below_the_valence_band_top_eV": {"300 K": [-0.15, -0.09, -0.03, 0.05], "600 K": [-0.36, -0.24, -0.12, 0.01], "900 K": [-0.59, -0.41, -0.23, -0.04]}, "conductivity_mass_in_electron_masses": {"300 K": [1.3, 1.3, 1.3, 1.5], "600 K": [1.5, 1.5, 1.5, 1.6], "900 K": [1.6, 1.6, 1.6, 1.7]}, "seebeck_mass_in_electron_masses": {"300 K": [5.8, 5.8, 5.9, 6.1], "600 K": [5.5, 5.5, 5.5, 5.4], "900 K": [4.8, 4.8, 4.8, 4.7]}, "highest_power_factor_over_relaxation_time_1e10_W_per_m_K2_s": {"300 K": 43, "600 K": 81, "900 K": 100}, "doping_at_that_power_factor_per_cm3": {"300 K": 1e+21, "600 K": 1e+21, "900 K": 1e+21}, "seebeck_coefficient_at_that_power_factor_microvolt_per_K": {"300 K": 150, "600 K": 213, "900 K": 244}, "gap_of_these_bands_eV": 1.33}, "structure": {"cell": {"a": 7.316, "c": 4.623}, "sites": [["Mg", "2a", 0, 0, 0], ["Cd", "8h", 0.2016, 0.4023, 0], ["O", "2b", 0, 0, 0.5], ["O", "8h", 0.0878, 0.7193, 0]], "relaxed_in": "r²SCAN", "starting_structure": "a calculated one from the Alexandria database"}, "ground_state": {"method": "r²SCAN", "program": "dft", "energy_above_hull_meV_per_atom": 45, "magnetic_order": "none"}, "notes_on_the_results": {"notes": ["The bands are r²SCAN's, corrected by a fit to HSE06's own levels at 39 k-points. Near the edges the fit misses a point that is left out of it by about 1 meV, on average.", "The bands have a gap of 1.33 eV, against a gap of 0.53 eV in r²SCAN with spin–orbit coupling.", "Within 0.3 eV of their top, the valence bands have maxima at a point near k = (0.51, 0.47, 0.46) (4 valleys) and at a point near k = (0.18, 0.28, 0.52) (8 valleys, 0.09 eV lower). Here k is in the reciprocal axes of the conventional cell. Valleys with a barrier of under 15 meV between them count as one.", "The undoped crystal's own electrons and holes change the coefficient by 10 μV/K or more up to 10¹⁸ per cm³ at 900 K, and the second set's often at heavier doping and lower temperature too. Those values hang on the gap, and on giving electrons and holes the same relaxation time.", "The undoped values hang on the gap, and the coefficient above all on the assumption that electrons and holes have the same relaxation time. At 900 K they hold only for a perfect crystal, since a real one's defects can outnumber so few carriers. At 900 K the coefficient can be tens of μV/K off, since the sums count no state over 18 kT from the Fermi level. At 300 and 600 K the gap is too wide for the sums to give them.", "The highest power factor is sought among the dopings of 10¹⁷ to 10²¹ per cm³ that give the coefficient the carriers' own sign, and leave the Fermi level within 0.5 eV of the gap. At 300, 600 and 900 K it is still rising at one of those limits."]}, "run_times": {"this_property": ["r²SCAN+SOC single point with band energies, 9 runs (10 atoms, 160 k-points): from 8 s (bands at 3 k-points) to 24 s (bands at 107 k-points) on 16 vCPUs, summing to 2.1 min.", "Gaussian-process model of a hybrid's correction to the bands, 3 runs: 2 to 3 s each on 4 vCPUs (AMD EPYC), summing to 7 s.", "HSE06+SOC single point with band energies, 2 runs (10 atoms, 45 k-points, light settings): 55 s (bands at 12 k-points) and 68 s (bands at 18 k-points) on 16 vCPUs (AMD EPYC).", "BoltzTraP2, band interpolation and Boltzmann transport (10 atoms, 6 bands, 484 irreducible k-points): 8 s on 4 vCPUs (AMD EPYC).", "BoltzTraP2, band interpolation and search for valleys (10 atoms, 6 bands, 484 irreducible k-points): 5 s on 4 vCPUs (AMD EPYC).", "Together these used 69 vCPU-minutes."]}}